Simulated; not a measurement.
{"formula": "Rb3Mg2CdF9", "space_group": "P-3m1", "property": "band gap", "method": {"name": "HSE06, without phonons or spin–orbit coupling, but for the values that name the coupling", "program": "dft"}, "values": {"band_gap_eV": 7.69, "gap_type": "indirect", "valence_top_at": "A", "conduction_bottom_at": "Γ", "least_direct_gap_eV": 7.76, "least_direct_gap_at": "Γ", "band_gap_with_spin_orbit_eV": 7.67}, "structure": {"cell": {"a": 5.885, "c": 7.239}, "sites": [["Rb", "1a", 0, 0, 0], ["Rb", "2d", "1/3", "2/3", 0.3348], ["Mg", "2d", "1/3", "2/3", 0.846], ["Cd", "1b", 0, 0, 0.5], ["F", "3e", 0.5, 0, 0], ["F", "6i", 0.1757, 0.8243, 0.6816]], "relaxed_in": "r²SCAN", "starting_structure": "a calculated one from the Alexandria database"}, "ground_state": {"method": "r²SCAN", "program": "dft", "energy_above_hull_meV_per_atom": 2, "band_gap_eV": 6.34, "magnetic_order": "none"}, "notes_on_the_results": {"notes": ["The gap with spin–orbit coupling is HSE06's, less the 0.02 eV that the coupling takes from the gap in r²SCAN on this structure."], "on_the_method": {"known_error": "In our tests on 19 halides to which it gave over 6 eV, HSE06 was 2 eV narrower than the measured gap on average."}}, "run_times": {"this_property": ["HSE06 single point with band energies (15 atoms, 36 k-points, bands at 3 k-points): 10 s on 16 vCPUs (AMD EPYC).", "r²SCAN+SOC single point with band energies (15 atoms, 4×4×4 k-mesh, with a search for the band edges over many further k-points): 6 s on 16 vCPUs (AMD EPYC).", "Together these used 4.3 vCPU-minutes.", "Of these, the runs added for a study of the band edges with spin–orbit coupling (methods run: r²SCAN+SOC) used 96 vCPU-seconds.", "A calculation may also rest on runs that weren't added for it."]}}